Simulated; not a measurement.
{"formula": "Co3SnN", "space_group": "Fd-3m", "property": "plasma frequency and Fermi velocity", "method": {"name": "r²SCAN", "program": "The DFT code and BoltzTraP2 26.3.1", "known_error": "In our tests on 28 metals, its plasma frequencies missed the measured ones by 13% in the median and were mostly too high, most of all in the magnets Fe and FeSn, at 1.7 and 2.6 times the measured."}, "notes": ["BoltzTraP2 interpolated the bands from 144 irreducible k-points. The sums over the Fermi surface are at 300 K, without spin–orbit coupling, averaged over magnetic domains. The plasma frequency is Drude's, unscreened. All electrons are taken to have one mean free path λ, which isn't calculated. Correlations that make electrons heavier are left out.", "These are the figures of the magnetic order that is given, and can change much with that order.", "The remaining notes are on the crystal's structure and ground state.", "A non-collinear magnetic order, of which none was calculated, may be lower.", "r²SCAN can give a metal moments that are too large, or that the real one lacks, and can choose the wrong order.", "r²SCAN puts the magnetic metals Cr, Fe and Co too low in energy beside many of their compounds, so this crystal's energy above the hull may be too high."], "caution": "The crystal's structure or ground state is in some doubt; see the notes after the results.", "structure": {"origin_choice": 2, "cell": {"a": 9.965}, "sites": [["Co", "48f", 0.4364, 0.125, 0.125], ["Sn", "16c", 0, 0, 0], ["N", "16d", 0.5, 0.5, 0.5]], "relaxed_in": "r²SCAN", "starting_structure": "a calculated one from the Open Quantum Materials Database"}, "values": {"plasma_frequency_eV": 1.64, "rms_fermi_velocity_1e5_m_per_s": 1.77, "resistivity_times_mean_free_path_1e-16_ohm_m2": 43.0}, "ground_state": {"method": "r²SCAN", "program": "dft", "energy_above_hull_meV_per_atom": 42, "magnetic_order": "antiferromagnetic"}, "notes_on_the_results": {"notes": ["On their own k-mesh, these sums have 0.41 states per eV and atom at the Fermi level.", "The remaining notes are on the crystal's structure and ground state.", "In its magnetic order, a distortion strains the crystal by up to 0.3% and shifts atoms by up to 0.01 Å, which is averaged out in the structure that is given."]}, "run_times": {"this_property": ["r²SCAN single point with band energies, 3 runs (20 atoms, 7×7×7 k-mesh, spin-polarised): from 36 s (bands at 48 k-points) to 2.3 min (bands at 144 k-points) on 16 vCPUs, summing to 5.2 min.", "BoltzTraP2, band interpolation and Boltzmann transport, 2 runs (20 atoms, 18 bands): 8 s (144 irreducible k-points) and 10 s (48 irreducible k-points) on 4 vCPUs (AMD EPYC).", "Together these used 84 vCPU-minutes."]}}